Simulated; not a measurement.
{"formula": "AgSn2Se4", "space_group": "I-4", "property": "relaxed structure and formation energy", "method": {"name": "r²SCAN+rVV10", "program": "dft"}, "notes": ["The values with spin–orbit coupling rest on a further run, with no atom moved. All the others leave it out.", "The hull is built from a list of measured and predicted phases of these elements, in the same method. Most of those were relaxed by a learned potential and then loosely by DFT, which in a few left the potential's cell as it was.", "In our tests the cohesive energies of 22 transition metals missed by 0.4 eV per atom on average, and a compound carries its elements' errors in proportion.", "The states at the Fermi level are averaged over about 0.1 eV.", "A label such as Sn1 counts that element's sites, in the structure's order.", "The formation energy is relative to fcc Ag, grey Sn and trigonal Se.", "Our list of phases has no other structure of this formula, so none was compared."], "structure": {"cell": {"a": 5.789, "c": 11.69}, "sites": [["Ag", "2a", 0, 0, 0], ["Sn", "2b", 0, 0, 0.5], ["Sn", "2c", 0, 0.5, 0.25], ["Se", "8g", 0.2, 0.2845, 0.6347]], "relaxed_in": "r²SCAN+rVV10", "before_relaxation": {"source": "a calculated one from the Alexandria database", "space_group": "I-4", "cell": {"a": 5.86, "c": 11.997}, "sites": [["Ag", "2a", 0, 0, 0], ["Sn", "2b", 0, 0, 0.5], ["Sn", "2c", 0, 0.5, 0.25], ["Se", "8g", 0.2015, 0.2835, 0.6336]]}}, "values": {"formation_energy_eV_per_atom": -0.286, "energy_above_hull_meV_per_atom": 108, "cohesive_energy_eV_per_atom": 3.27, "band_gap_eV": 0.0, "states_at_fermi_level_per_eV_per_atom": 0.34, "unenhanced_sommerfeld_coefficient_mJ_per_K2_per_mol_of_atoms": 0.8, "density_g_per_cm3": 5.6, "volume_Å3_per_atom": 27.98, "magnetic_order": "none", "formation_energy_with_spin_orbit_eV_per_atom": -0.282, "band_gap_with_spin_orbit_eV": 0.0, "states_at_fermi_level_with_spin_orbit_per_eV_per_atom": 0.34, "dimensions_of_bonding": 3, "is_polar": false, "nearest_neighbours_Å": {"Sn–Se": 2.56, "Ag–Se": 2.66}, "neighbours": {"Ag": "4 Se at 2.66 Å [AgSe₄ tetrahedron]", "Sn1": "4 Se at 2.56 Å [SnSe₄ tetrahedron, angles 104 to 112°]", "Sn2": "4 Se at 2.75 Å [SnSe₄ tetrahedron, angles 104 to 121°]", "Se": "2 Sn at 2.56 and 2.75 Å and 1 Ag at 2.66 Å"}, "lowest_mixture_of_other_formulas": [{"formula": "AgSnSe2", "space_group": "R-3m", "share_of_atoms": 0.571, "formation_energy_eV_per_atom": -0.357, "structure_is_from": "the Materials Project"}, {"formula": "SnSe2", "space_group": "P-3m1", "share_of_atoms": 0.429, "formation_energy_eV_per_atom": -0.443, "structure_is_from": "the Materials Project"}], "energy_above_that_mixture_meV_per_atom": 108}, "notes_on_the_results": {"notes": ["DFT reaches this structure both by itself and after a learned potential has taken the relaxation's first steps. No distortion of lower symmetry was looked for, except any that an order of spins or orbitals brings, so the crystal may be unstable against one.", "Through its 4 Se, Ag shares corners with 8 Sn. Through its 4 Se, each Sn shares corners with 4 Ag and 4 Sn (Sn–Se–Sn 102°).", "No lower state came from starting with parallel spins. The first, coarse run had moments, which died in the relaxation."], "on_the_method": {"known_error": "On compounds with a large volume per atom in our tests, it missed measured formation enthalpies by 0.06 eV per atom and volumes by 1.7% on average. Its competing phases and elements may have used any of our builds. Put on one zero, their energies agreed within 0.13 meV per atom in nine of ten, but about one magnetic run in fifty ended in another state."}}, "run_times": {"relaxation_and_ground_state": ["The learned potential PET-MAD, first guess at the structure, which DFT may not use (7 atoms): 11 s on 4 vCPUs (AMD EPYC).", "r²SCAN+rVV10 single point, 6 runs (7 atoms): from 10 s (200 k-points, light settings) to 47 s (432 k-points) on 4 vCPUs (Intel Xeon), summing to 2.8 min.", "r²SCAN+rVV10 relaxation, 4 runs (7 atoms, spin-polarised): from 6 s (75 k-points, 6 steps) to 30 s (200 k-points, 7 steps) on 16 vCPUs, summing to 57 s.", "r²SCAN+rVV10 single point with band energies (7 atoms, 245 k-points, bands at 150 k-points): 23 s on 16 vCPUs (Intel Xeon).", "r²SCAN+rVV10 single point with density of states (7 atoms, 5×5×5 k-mesh, 10×10×10 k-mesh for the density of states): 6 s on 16 vCPUs (AMD EPYC).", "r²SCAN+rVV10+SOC single point with density of states (7 atoms, 5×5×5 k-mesh, 10×10×10 k-mesh for the density of states): 39 s on 16 vCPUs (AMD EPYC).", "Together these used 45 vCPU-minutes."]}}